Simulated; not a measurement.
{"formula": "TiSnO4", "space_group": "I4_1md", "property": "doping limits", "method": {"name": "r²SCAN supercells of the charged native defects, at one k-point, corrected for their size, and set against HSE06's band edges", "program": "VASP 6.6.1, with our DFT code for the band edges and the permittivity, and pydefect 0.10.1 for the correction", "known_error": "Where two crystals' limits differed by 0.75 eV or more, the one with the lower value had reached the higher measured carrier density in 26 of 26 p-type pairs, mostly against three oxides, and 36 of 47 n-type ones, and in wide gaps the limits can be too hopeful by 0.7 eV or more."}, "notes": ["The limits are from vacancies of Ti, Sn and O; interstitial Ti, Sn and O; the antisites O on Ti, O on Sn, Ti on O, Sn on O and Sn on Ti. Net charges are in brackets, with any spin. With its electrons paired, each is taken at its usual charges, or, if it has none, at growing charges of both signs, up to one that is too great for it, and beyond 4 only as far as its ions' full charges lead. Unpaired electrons are tried where one of those states has a level for them. A listed state needn't be the defect's stable one anywhere in the gap, and at a high charge may include carriers that the host traps beside it. The supercell has 96 atoms, and its images lie 11.2 Å apart. There, at one mean-value k-point, away from Γ, VASP relaxed 80 defect structures with PBEsol, and then, with r²SCAN, each defect's best at each charge that it held. A relaxation stops, often at its first step in the second functional, once it is predicted to gain under 4 meV more in the first or 8 meV in the second, and that gain is counted. One that runs out of steps may have up to 50 meV left. The size correction (after Kumagai and Oba) uses a static permittivity of 26 to 137 by axis.", "A limit is the Fermi level at which the first of these native defects costs nothing, and says nothing of whether a dopant dissolves or is shallow.", "The remaining notes are on the crystal's structure and ground state.", "The gap in r²SCAN is typically 20 to 30% too narrow, by our tests."], "caution": "Some of these results are doubtful; see the notes after them.", "structure": {"cell": {"a": 6.618, "c": 6.177}, "sites": [["Ti", "4a", 0, 0, 0], ["Sn", "4a", 0, 0, 0.4978], ["O", "8b", 0, 0.1932, 0.7589], ["O", "8b", 0, 0.1965, 0.2363]], "relaxed_in": "r²SCAN", "starting_structure": "a calculated one from the Alexandria database"}, "values": {"host_band_gap_eV": 3.44, "p_type_limit_above_valence_band_eV": 1.24, "n_type_limit_below_conduction_band_eV": -0.26, "growth_for_these_limits": "the best for each doping", "are_only_lower_bounds": true}, "ground_state": {"method": "r²SCAN", "program": "our DFT code", "energy_above_hull_meV_per_atom": 49, "magnetic_order": "none"}, "notes_on_the_results": {"notes": ["Aligned by the mean electrostatic potential, HSE06's valence-band top lies 0.75 eV below r²SCAN's, and its conduction-band bottom 0.50 eV above r²SCAN's, whose gap is 2.18 eV with the supercell's settings. These values leave out spin–orbit coupling, which hardly changes the ground state's gap. HSE06 can make a gap this wide too narrow, and both limits too hopeful. In our tests the limits were up to 0.7 eV too hopeful in main-group oxides and nitrides, and the gaps fell shortest in salts, while those of titanates and a tantalate were about right. The chemical potentials are bounded by the crystal's competing phases, calculated in our DFT code with r²SCAN at 0 K, and by O₂ at 1000 K and 1 bar, with free energies from CODATA and the NIST-JANAF tables. Any lower form of its own formula is ignored. These energies put the crystal 49 meV per atom above its competing phases of other formulas, so it is taken as level with them, which narrows the chemical potentials' range or fixes them.", "p-type limit: 1.24 eV, counted from the valence-band top into the gap. With the Fermi level there, interstitial Ti (4+) costs nothing. This is with chemical potentials, counted from the elements at 0 K, of −7.78 eV for Ti, −3.41 eV for Sn and −1.10 eV for O, in equilibrium with O₂ gas at 1000 K and 1 bar, solid SnO₂ from the Materials Project and solid TiO₂ from the Materials Project.", "In that growth, with the Fermi level at the valence-band top, the formation energies, in the order in which the donors would pin it, are −4.97 eV for interstitial Ti (4+), −3.94 eV for interstitial Sn (4+), −1.91 eV for the O vacancy (2+), −5.45 eV for Ti on O (6+), −4.50 eV for Sn on O (6+), −3.13 eV for Sn on O (5+, spin 1/2), −1.93 eV for Sn on O (4+), −1.33 eV for Ti on O (4+), 1.10 eV for Sn on O (3+, spin 1/2), 1.43 eV for Ti on O (3+, spin 1/2), 2.75 eV for interstitial Sn (2+), 3.85 eV for Sn on O (2+) and 4.10 eV for Ti on O (2+). Interstitial Ti (4+) has 6 O at 1.85 to 2.02 Å.", "n-type limit: −0.26 eV, counted from the conduction-band bottom into the gap, and so inside the band. Only with the Fermi level there would the Sn vacancy (4−) cost nothing. In a gap this wide, the error in that edge leaves it open whether n-type doping is hindered. This is with chemical potentials, counted from the elements at 0 K, of −4.37 eV for Ti, 0.00 eV for Sn and −2.80 eV for O, in equilibrium with elemental Sn, solid SnO₂ from the Materials Project and solid TiO₂ from the Materials Project.", "In that growth, with the Fermi level at the conduction-band bottom, the formation energies, in the order in which the acceptors would pin it, are 1.05 eV for the Sn vacancy (4−), 2.06 eV for the Ti vacancy (4−), 2.64 eV for interstitial O (2−), 5.42 eV for O on Sn (4−), 4.30 eV for the Ti vacancy (3−, spin 1/2), 6.25 eV for O on Ti (4−), 7.02 eV for O on Sn (3−, spin 1/2), 7.75 eV for O on Ti (3−, spin 1/2), 4.01 eV for interstitial O (−, spin 1/2), 8.50 eV for O on Sn (2−), 9.88 eV for O on Ti (2−), 10.49 eV for O on Sn (−, spin 1/2) and 11.52 eV for O on Ti (−, spin 1/2). Around the Sn vacancy (4−), its 6 nearest O (at first 2.03 to 2.07 Å away) move about 0.1 Å outwards.", "O on Ti (2+), O on Ti (+), O on Sn (2+) and O on Sn (+) are left out, since each doesn't hold that charge here, and takes electrons from the valence band or from distant atoms. Interstitial Sn (3+), O on Ti (6−), O on Ti (5−), O on Sn (6−), O on Sn (5−), Ti on O (2−), Ti on O (−), Sn on O (2−), Sn on O (−), Sn on Ti (2−) and Sn on Ti (−) are left out, since each doesn't hold that charge here, and gives electrons to the conduction band or to distant atoms. Whether a defect holds a charge was tested only in PBEsol or r²SCAN, so a state that is left out might be held with the Fermi level between r²SCAN's band edge and HSE06's. The n-type limit lies beyond r²SCAN's own band edge, so such a state could pin the Fermi level sooner. Ti on Sn wasn't calculated, being neutral at the ions' usual charges. But such an added ion may take another charge, so a limit may be too hopeful.", "The remaining notes are on the crystal's structure and ground state.", "Another structure of this formula, one from the Materials Project in space group Cmmm, lies 24 meV per atom below the crystal."]}, "run_times": {"this_property": ["Our DFT code, r²SCAN single point (12 atoms, 4×4×4 k-mesh): 8 s on 4 vCPUs (AMD EPYC).", "Our DFT code, HSE06 single point (12 atoms, 4×4×4 k-mesh): 14 s on 16 vCPUs (AMD EPYC).", "Our DFT code, r²SCAN single point with band energies (12 atoms, 5×5×5 k-mesh, bands at 4 k-points): 9 s on 4 vCPUs (AMD EPYC).", "Our DFT code, r²SCAN DFPT Γ-point phonons, permittivity and Born charges with their ground state (12 atoms, 5×5×5 k-mesh, further k-points of its own for the field's response): 26 s on 16 vCPUs (AMD EPYC).", "Our DFT code, r²SCAN DFPT Γ-point phonons with their ground state (12 atoms, 8×8×8 k-mesh): 53 s on 16 vCPUs (AMD EPYC).", "pydefect, finite-size charge corrections, 106 runs: 2 to 4 s each on 4 vCPUs, summing to 4.2 min.", "Its runs, timed or not, include those on the perfect crystal, and any on an element, but not those behind its hull of competing phases."]}}